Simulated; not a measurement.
{"formula": "SrPdCu4", "space_group": "F-43m", "property": "electric field gradients and quadrupole couplings", "method": {"name": "r²SCAN", "program": "dft", "known_error": "In our tests on 74 crystals, 83 quadrupole couplings of various elements lay typically 10% from the measured ones, and within 25% four times in five, though small ones can be far off."}, "notes": ["The gradients are for atoms at rest. Vzz is the tensor's principal value of largest size. A coupling is the size of eQVzz/h, for the isotope's tabulated quadrupole moment Q (Stone, IAEA, INDC(NDS)-0833, 2021)."], "values": {"sites": {"Sr": {"Vzz_1e21_V_per_m2": 0.0}, "Pd": {"Vzz_1e21_V_per_m2": 0.0}, "Cu": {"Vzz_1e21_V_per_m2": -4.03, "asymmetry": 0.0, "Vzz_axis": "along ⟨111⟩", "isotope": "63Cu", "quadrupole_coupling_size_MHz": 21.4, "highest_NQR_line_MHz": 10.7}}}, "structure": {"cell": {"a": 7.172}, "sites": [["Sr", "4a", 0, 0, 0], ["Pd", "4c", 0.25, 0.25, 0.25], ["Cu", "16e", 0.6235, 0.6235, 0.6235]], "relaxed_in": "r²SCAN", "starting_structure": "a calculated one from the Alexandria database"}, "ground_state": {"method": "r²SCAN", "program": "dft", "energy_above_hull_meV_per_atom": 120, "magnetic_order": "none"}, "notes_on_the_results": {"notes": ["Among the atoms of Cu, Vzz lies along 4 different directions.", "By Löwdin's projections, Cu's d orbitals hold 9.78 electrons, and dxy + dx²−y² − (dxz + dyz)/2 − dz² is +0.03, with z along the axis of Vzz. These counts move charge from anions to cations, so they compare only between sites with like neighbours, and to about 0.03 electron. A positive imbalance makes Vzz more positive, but uneven p orbitals, which aren't counted, often outweigh it."]}, "run_times": {"this_property": ["r²SCAN single point with electric field gradients, 2 runs (6 atoms): 22 s (2,000 k-points) and 35 s (16×16×16 k-mesh) on 4 vCPUs (Intel Xeon).", "r²SCAN single point (6 atoms, 1,024 k-points): 17 s on 4 vCPUs (Intel Xeon).", "Together these used 4.9 vCPU-minutes."]}}